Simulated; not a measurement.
{"formula": "MgRh6B5", "space_group": "C2/m", "property": "relaxed structure and formation energy", "method": {"name": "r²SCAN", "program": "dft", "known_error": "On alloys and other crystals with few anions or none in our tests, it missed measured formation enthalpies by 0.05 eV per atom and volumes by 1.5% on average. Its competing phases and elements may have used any of our builds. Put on one zero, their energies agreed within 0.13 meV per atom in nine of ten, but about one magnetic run in fifty ended in another state."}, "notes": ["A learned potential took the relaxation's first steps, and DFT finished it. No distortion of lower symmetry was looked for, except any that an order of spins or orbitals brings, so the crystal may be unstable against one.", "The hull is built from a list of measured and predicted phases of these elements, in the same method. Most of those were relaxed by a learned potential and then loosely by DFT, which in a few left the potential's cell as it was.", "In our tests the cohesive energies of 22 transition metals missed by 0.4 eV per atom on average, and a compound carries its elements' errors in proportion.", "The states at the Fermi level are averaged over about 0.1 eV.", "A label such as Rh1 counts that element's sites, in the structure's order.", "The formation energy is relative to hcp Mg, fcc Rh and α-rhombohedral B.", "Our list of phases has no other structure of this formula, so none was compared."], "values": {"formation_energy_eV_per_atom": -0.413, "energy_above_hull_meV_per_atom": 73, "cohesive_energy_eV_per_atom": 5.86, "band_gap_eV": 0.0, "states_at_fermi_level_per_eV_per_atom": 0.22, "unenhanced_sommerfeld_coefficient_mJ_per_K2_per_mol_of_atoms": 0.53, "density_g_per_cm3": 8.11, "volume_Å3_per_atom": 11.87, "magnetic_order": "none", "dimensions_of_bonding": 3, "is_polar": false, "nearest_neighbours_Å": {"B–B": 1.79, "Rh–B": 2.03, "Mg–B": 2.57}, "neighbours": {"Mg": "6 B (2 at 2.57 and 4 at 3.03 Å) and 6 Rh (4 at 2.78 and 2 at 3.06 Å) [2 more B at 3.26 Å]", "Rh1": "5 B (1 at 2.09, 2 at 2.14 and 2 at 2.23 Å), 5 Rh (2 at 2.70, 2 at 2.73 and 1 at 2.91 Å) and 1 Mg at 3.06 Å", "Rh2": "4 B at 2.03 to 2.26 Å, 4 Rh at 2.68 to 2.73 Å and 1 Mg at 2.78 Å", "B1": "6 Rh (2 at 2.09 and 4 at 2.26 Å)", "B2": "6 Rh (2 at 2.03 and 4 at 2.23 Å) and 1 Mg at 2.57 Å", "B3": "1 B at 1.79 Å, 4 Rh (2 at 2.06 and 2 at 2.14 Å) and 2 Mg at 3.03 Å"}, "lowest_mixture_of_other_formulas": [{"formula": "RhB", "space_group": "P6_3/mmc", "share_of_atoms": 0.583, "formation_energy_eV_per_atom": -0.435, "structure_is_from": "the Materials Project"}, {"formula": "Mg2Rh5B3", "space_group": "P4/mbm", "share_of_atoms": 0.417, "formation_energy_eV_per_atom": -0.557, "structure_is_by_analogy": true}], "energy_above_that_mixture_meV_per_atom": 73}, "structure": {"cell": {"a": 6.366, "b": 8.542, "c": 5.793, "beta": 115.29}, "sites": [["Mg", "2a", 0, 0, 0], ["Rh", "4i", 0.3266, 0, 0.7364], ["Rh", "8j", 0.1449, 0.2873, 0.7487], ["B", "2d", 0, 0.5, 0.5], ["B", "4g", 0, 0.3013, 0], ["B", "4h", 0, 0.1045, 0.5]], "relaxed_in": "r²SCAN", "before_relaxation": {"source": "a calculated one from the Alexandria database", "space_group": "C2/m", "cell": {"a": 6.36, "b": 8.63, "c": 5.809, "beta": 114.69}, "sites": [["Mg", "2a", 0, 0, 0], ["Rh", "4i", 0.3262, 0, 0.7374], ["Rh", "8j", 0.1476, 0.2879, 0.7474], ["B", "2d", 0, 0.5, 0.5], ["B", "4g", 0, 0.3017, 0], ["B", "4h", 0, 0.1043, 0.5]]}}, "notes_on_the_results": {"notes": ["No lower state came from starting with parallel spins."]}, "run_times": {"relaxation_and_ground_state": ["The learned potential PET-MAD, first guess at the structure, which DFT may not use (12 atoms): 16 s on 4 vCPUs (AMD EPYC).", "r²SCAN single point, 2 runs (12 atoms): 19 s (216 k-points, light settings) and 23 s (84 k-points, spin-polarised) on 4 vCPUs (Intel Xeon).", "r²SCAN single point, 3 runs (12 atoms): from 10 s to 19 s (both of those: 216 k-points, spin-polarised, light settings) on 16 vCPUs (Intel Xeon), summing to 44 s.", "r²SCAN relaxation (12 atoms, 294 k-points, 5 steps): 12 s on 16 vCPUs (Intel Xeon).", "r²SCAN single point with band energies (12 atoms, 336 k-points, bands at 490 k-points): 32 s on 16 vCPUs (Intel Xeon).", "Together these used 27 vCPU-minutes."]}}